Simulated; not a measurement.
{"formula": "ZnCr2F12", "space_group": "P-1", "property": "lattice thermal conductivity", "of": {"temperature_K": 300}, "method": {"name": "the phonons' Boltzmann equation with three-phonon, four-phonon and isotope scattering but none by spins, and wave-like tunnelling between branches, on forces from r²SCAN+U+rVV10", "program": "The DFT code, phono3py 4.13 and FourPhonon 1.3, with our own scripts for the force constants", "known_error": "Our test against measurement left out runs that failed such a check."}, "notes": ["The crystal is taken as perfectly ordered, and any mixing of its elements on one kind of site, as in a solid solution, would usually lower the conductivity, and greatly if their masses differ widely.", "The forces are those of the ferromagnetic state that was calculated, at 0 K. Heat that the spins carry is left out, and so is their scattering of phonons. That scattering would lower the lattice's part, above all where the spins are disordered. In our test at 300 K, MnF₂, MnO and MnTe, and NiO and Fe₂O₃ with a U, came out at 0.7 to 1.4 times their measured conductivities, but Cr₂O₃ at 3.4 times.", "An element's sites are numbered in the order in which the structure lists them.", "Wavevectors q are in the reciprocal axes of the conventional cell.", "The remaining notes are on the crystal's structure and ground state.", "In our tests on five chlorides and bromides, the gap in r²SCAN with a U was up to 1.5 eV too narrow. We have tested no fluoride, whose gap may be several eV too narrow.", "r²SCAN+U+rVV10 can choose the wrong magnetic order, or give one to a crystal that really has none."], "caution": "Some of these results are doubtful; see the notes after them.", "structure": {"cell": {"a": 4.799, "b": 5.157, "c": 8.349, "alpha": 105.43, "beta": 90.03, "gamma": 116.75}, "sites": [["Zn", "1a", 0, 0, 0], ["Cr", "2i", 0.2628, 0.4891, 0.7353], ["F", "2i", -0.0009, 0.2662, 0.8629], ["F", "2i", 0.0079, 0.7306, 0.4424], ["F", "2i", 0.0645, 0.7238, 0.7968], ["F", "2i", 0.4311, 0.2562, 0.7114], ["F", "2i", 0.4618, 0.2611, 0.0669], ["F", "2i", 0.5042, 0.7361, 0.6349]], "relaxed_in": "r²SCAN+U+rVV10 (U = 1 eV on Cr)", "starting_structure": "a calculated one from the Materials Project"}, "values": {"conductivity_W_per_m_K": null}, "ground_state": {"method": "r²SCAN+U+rVV10", "program": "dft", "energy_above_hull_meV_per_atom": 0, "magnetic_order": "ferromagnetic", "kind_of_order_is_decided_in_this_method": false}, "notes_on_the_results": {"notes": ["Those differ slightly, which adds to the error of any difference between the runs, and can by itself fail a check.", "The conductivity isn't settled, since much of the heat would pass by tunnelling between modes, which this method overestimates in a crystal of weakly bound layers, chains or molecules.", "The solution itself came to 1.13 W/(m K), as a mean over directions. That and the figures below may be far off, and count as no values. The force constants were fitted to the forces in 142 randomly displaced supercells, with Born charges found by perturbation theory with PBEsol+U, on the crystal as relaxed in that, with a U of 2.8 eV on Cr.", "By direction, the solution came to 1.15 W/(m K) along a, 1.39 along b and 0.83 along c, and its principal values are 0.79, 1.15 and 1.45. The lowest lies 9° from the normal to a and b. The lowest isn't settled, since much of it is tunnelling between modes, which this method overestimates across weakly bound layers or chains.", "The heat capacity is 2.82 MJ/(m³ K). In displacements as large as classical thermal motion's, the cubic forces are 18% of the harmonic ones. The strongest bonds set that figure, which says little of a loosely held atom. Over all the modes, most of which carry little heat, the phonons' widths are on average 6.3% of their frequencies. Four-phonon collisions make 21% of the scattering of those that carry the heat.", "Half of the heat is carried by phonons below 45 cm⁻¹, and nine tenths below 245, in a spectrum that reaches 791 and whose widest gap runs from 639 to 688. Half is carried by free paths of over 5.9 nm, in modes that hold 0.99% of the heat capacity. Half is carried by phonons that are faster than 2.1 km/s, and half by those that live longer than 2.7 ps. These medians follow whichever modes still carry the heat, so more scattering can raise them.", "By frequency, in steps of 100 cm⁻¹ from zero, the shares of the heat are 81, 7, 2, 2, 1 and 2%, with 4% above 600. By branch, counted from the lowest at each wavevector, the first 6 carry 24, 28, 24, 2, 1 and 1%, and the other 39 together 19%.", "These are the 8 modes with the largest shares of the heat on this mesh of 495 wavevectors, each with its number of equivalent wavevectors, its frequency, speed and lifetime, and their joint share: branch 3 at q = (0, 1/9, 0), ×2, 36 cm⁻¹, 4.1 km/s, 8.4 ps, 3.1%; branch 3 at q = (1/11, 0, 0), ×2, 28 cm⁻¹, 3.8 km/s, 9.2 ps, 2.6%; branch 2 at q = (1/11, 0, 0), ×2, 17 cm⁻¹, 2.4 km/s, 21 ps, 2.4%; branch 3 at q = (1/11, −1/9, 0), ×2, 32 cm⁻¹, 3.9 km/s, 6.3 ps, 2.2%; branch 1 at q = (1/11, −1/9, 0), ×2, 16 cm⁻¹, 2.1 km/s, 15 ps, 1.5%; branch 2 at q = (0, 1/9, 0), ×2, 19 cm⁻¹, 2.4 km/s, 11 ps, 1.4%; branch 3 at q = (0, 1/9, −1/5), ×2, 39 cm⁻¹, 3.8 km/s, 4.1 ps, 1.4%; branch 2 at q = (0, 0, 1/5), ×2, 22 cm⁻¹, 2.7 km/s, 7.0 ps, 1.3%. The modes nearest Γ also stand for the longer waves that the mesh misses, so their shares, and those of the lowest frequencies, depend on the mesh. The four-phonon rates are sampled at random, so the lifetime and share of a mode that is scattered mostly that way can be far off.", "It would be 22% higher without four-phonon scattering, the same with one isotope of each element, and the same by relaxation times, which treat every collision as resisting the flow. Tunnelling between modes gives 33% of it, or 0.38 W/(m K), which is left out of the shares of the heat above. Our own correction for the longest sound waves, which phono3py's mesh samples poorly, gives 9% of the conductivity. In grains of 100 nm, whose walls scatter every phonon, it is 1.05 W/(m K), or 93% as much. That includes 0.38 W/(m K) of tunnelling, which was calculated again with the walls' scattering added to the modes' widths. Of the heat in those grains, tunnelling aside, half is carried below 48 cm⁻¹ and nine tenths below 323, and the lowest three branches carry 74%. Tunnelling isn't calculated again for the mean values without four-phonon scattering and with one isotope of each element, but is held at 0.38 W/(m K).", "By the fitted force constants, the lowest optical mode at Γ is 82 cm⁻¹, with 76% of its kinetic energy on F (29% on F4 and 16% on F6) and 24% on Cr; and the lowest mode of the waves that double the cell, at q = (0, 0, 1/2), is 29 cm⁻¹, with 55% of its kinetic energy on F (10% on F5 and 10% on F1), 27% on Cr and 19% on Zn. Under 40 cm⁻¹ the fit can be off by tens of cm⁻¹, and can hide a weak instability. A mode can be low because its atoms are heavy, so these shares needn't show which atom is held most loosely.", "At 300 K its phonons are strongly damped. Heat then also shifts their frequencies, which is left out, and can change the value by a third or more.", "A separate calculation of its harmonic spectrum, by frozen waves, found no imaginary mode at its own wavevectors.", "The remaining notes are on the crystal's structure and ground state.", "The magnetic order is undecided, since the lowest states are too close to rank with confidence."]}, "run_times": {"this_property": ["Drawing of randomly displaced supercells: 2 s on 4 vCPUs (AMD EPYC).", "r²SCAN+U+rVV10 single point, 141 runs (spin-polarised): from 14 s (45 atoms, 2×2×2 k-mesh) to 5.2 min (75 atoms, 18 k-points) on 16 vCPUs (AMD EPYC), summing to 2.8 h.", "r²SCAN+U+rVV10 single point, with its SCF unconverged, 2 runs (75 atoms, 2×2×2 k-mesh, spin-polarised): 7.6 to 8.4 min each on 16 vCPUs (AMD EPYC).", "r²SCAN+U+rVV10 single point, 2 runs (75 atoms, 2×2×2 k-mesh, spin-polarised): 15 to 23 min each on 32 vCPUs (Intel Xeon).", "r²SCAN+U+rVV10 single point, 3 runs (75 atoms, 8 k-points, spin-polarised): 27 to 51 min each on 16 vCPUs (AMD EPYC), summing to 1.9 h.", "PBEsol+U single point, 4 runs (15 atoms, spin-polarised): from 9 s (32 k-points, light settings) to 17 s (60 k-points) on 4 vCPUs (AMD EPYC), summing to 51 s.", "PBEsol+U single point (15 atoms, 256 k-points, spin-polarised): 25 s on 16 vCPUs (AMD EPYC).", "PBEsol+U search for the lowest filling of the orbitals, 2 runs (15 atoms, 18 k-points, spin-polarised, light settings): 8 s to 2.2 min each on 4 vCPUs (AMD EPYC).", "PBEsol+U relaxation, 3 runs (15 atoms, spin-polarised): from 13 s (108 k-points, 2 steps) to 55 s (108 k-points, 15 steps) on 16 vCPUs (AMD EPYC), summing to 90 s.", "PBEsol+U single point with band energies, 2 runs (15 atoms, 196 k-points, spin-polarised): 17 s (bands at 37 k-points) and 35 s (bands at 326 k-points) on 16 vCPUs.", "PBEsol+U DFPT permittivity and Born charges with their ground state (15 atoms, 108 k-points, further k-points of its own for the field's response, spin-polarised): 98 s on 16 vCPUs (AMD EPYC).", "phono3py and FourPhonon, phonon Boltzmann transport with three-phonon scattering and randomly sampled four-phonon processes, after a fit of force constants to given forces (15 atoms, 495 three-phonon q-points): 7.5 min on 16 vCPUs (AMD EPYC).", "Together these used 103 vCPU-hours."]}}